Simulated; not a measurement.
{"formula": "Na3GaSe3", "space_group": "P2_1/c", "property": "spin–orbit splittings at the band edges", "method": {"name": "r²SCAN with spin–orbit coupling", "program": "dft", "known_error": "In our tests on 11 semiconductors with no atom heavier than tellurium, r²SCAN's split-off energies were typically 5% under the measured ones (in Carrier and Wei, arXiv:cond-mat/0403409), while its gaps are usually too narrow, and its spin splittings have had only one test against measurement (Sakano et al., arXiv:1205.3005)."}, "notes": ["The bands, and so the gap, were made self-consistent with spin–orbit coupling, with no atom moved.", "The crystal has an inversion, which with time reversal keeps every level twofold, so no band's spins are split.", "The remaining notes are on the crystal's structure and ground state.", "The gap in r²SCAN+rVV10 is typically 20 to 30% too narrow, by our tests."], "structure": {"cell": {"a": 7.422, "b": 7.156, "c": 14.937, "beta": 118.9}, "sites": [["Na", "4e", 0.0603, 0.0292, 0.2836], ["Na", "4e", 0.2762, -0.0019, 0.1071], ["Na", "4e", 0.3142, 0.4975, 0.0996], ["Ga", "4e", 0.3311, 0.6425, 0.4162], ["Se", "4e", 0.0425, 0.7421, 0.9252], ["Se", "4e", 0.3437, 0.7423, 0.2686], ["Se", "4e", 0.3496, 0.203, 0.9282]], "relaxed_in": "r²SCAN+rVV10", "starting_structure": "a calculated one from the Materials Project"}, "values": {"r²SCAN_gap_without_the_coupling_eV": 2.85, "r²SCAN_gap_with_the_coupling_eV": 2.81, "valence_top_at": "Γ", "conduction_bottom_at": "Γ", "valence_spin_splitting_meV": 0, "valence_spin_splitting_coefficient_α_eV_Å": 0, "conduction_spin_splitting_meV": 0, "conduction_spin_splitting_coefficient_α_eV_Å": 0}, "ground_state": {"method": "r²SCAN+rVV10", "program": "dft", "energy_above_hull_meV_per_atom": 0, "magnetic_order": "none"}, "notes_on_the_results": {"notes": ["Without the coupling, neither edge is a threefold level that lies clear of the other bands, so no split-off energy is given."]}, "run_times": {"this_property": ["r²SCAN single point (28 atoms, 18 k-points): 44 s on 4 vCPUs (Intel Xeon).", "r²SCAN single point (28 atoms, 60 k-points): 30 s on 16 vCPUs (AMD EPYC).", "r²SCAN single point with band energies, 2 runs (28 atoms, 18 k-points): 34 s (bands at 22 k-points) and 44 s (bands at 43 k-points) on 16 vCPUs (AMD EPYC).", "r²SCAN+SOC single point with band energies (28 atoms, 18 k-points, with a search for the band edges): 36 min on 16 vCPUs (AMD EPYC).", "Together these used 10 vCPU-hours."]}}